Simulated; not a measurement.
{"formula": "Cs2NaYI6", "space_group": "Fm-3m", "property": "effective masses", "method": {"name": "r²SCAN+rVV10 without spin–orbit coupling or phonons, as the bare bands' conductivity masses, averaged over each edge's carriers at 300 K", "program": "The DFT code and BoltzTraP2 26.3.1", "known_error": "In our tests against HSE06 with spin–orbit coupling, r²SCAN's mean masses were 8% off for the electrons of 12 semiconductors and 13% off for the holes of nine, which were mostly too light."}, "notes": ["The distance to the next band is the least at one k-point, among the states within 0.1 eV of the edge.", "Spin–orbit coupling on its heavy atoms can change the masses markedly.", "Spin–orbit coupling splits a degenerate valence top, and in our tests on nine cubic crystals made the holes' density-of-states mass 1.8 times lighter.", "The remaining notes are on the crystal's structure and ground state.", "The gap of a halide in r²SCAN+rVV10 is typically 25 to 35% too narrow, by our tests.", "With spin–orbit coupling a gap in r²SCAN+rVV10 is usually too narrow, so it needn't be nearer the real one than the gap without."], "values": {"electron_mass_mₑ": 1.4, "electron_density_of_states_mass_mₑ": 4.2, "effective_density_of_conduction_states_at_300_K_per_cm3": 2.2e+20, "conduction_bottom_at": "Γ", "distance_to_the_next_conduction_band_eV": 0.0, "hole_mass_mₑ": 1.3, "hole_density_of_states_mass_mₑ": 5.2, "effective_density_of_valence_states_at_300_K_per_cm3": 3e+20, "valence_top_at": "Γ", "distance_to_the_next_valence_band_eV": 0.0}, "structure": {"cell": {"a": 12.108}, "sites": [["Cs", "8c", 0.25, 0.25, 0.25], ["Na", "4a", 0, 0, 0], ["Y", "4b", 0.5, 0.5, 0.5], ["I", "24e", 0.2528, 0, 0]], "relaxed_in": "r²SCAN+rVV10", "starting_structure": "a calculated one from the Materials Project"}, "ground_state": {"method": "r²SCAN+rVV10", "program": "dft", "energy_above_hull_meV_per_atom": 10, "magnetic_order": "none"}, "notes_on_the_results": {"notes": ["Three bands meet at the conduction bottom, to within 5 meV.", "Three bands meet at the valence top, to within 5 meV."]}, "run_times": {"this_property": ["r²SCAN+rVV10 single point with band energies, 2 runs (10 atoms, 3×3×3 k-mesh): 10 s (bands at 1 k-point) and 11 s (bands at 10 k-points) on 4 vCPUs (Intel Xeon).", "r²SCAN+rVV10 single point with band energies, 5 runs (10 atoms, 3×3×3 k-mesh): from 10 s (bands at 37 k-points) to 30 s (bands at 320 k-points) on 16 vCPUs (Intel Xeon), summing to 95 s.", "BoltzTraP2, band interpolation and Boltzmann transport (10 atoms, 9 bands, 229 irreducible k-points): 9 s on 4 vCPUs (AMD EPYC).", "Together these used 27 vCPU-minutes."]}}